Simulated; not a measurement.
{"material": "amorphous In₆₇Ga₃₃ oxide", "family": "amorphous oxide semiconductors", "design": {"base": "In", "second": "Ga", "second_percent": 33, "third": null, "third_percent": 0, "fourth": null, "fourth_percent": 0}, "nominal_atomic_percent": {"Ga": 13.2, "In": 26.8, "O": 60.0}, "method": "One cell of this glass, which learned potentials quenched from the melt and DFT then relaxed. One cell's values scatter about the glass's. Springs kept the hot anions from pairing. So fast a quench leaves more disorder than a real glass has, and the composition may really crystallise or unmix. VASP then calculated the cells in r²SCAN+rVV10 at one k-point, without spin. A cell counts as relaxed if no force is over 0.15 eV/Å. A learned potential proposes how the ions follow a strain or a field, and directions in which it slides are pinned. That can leave one cell's modulus a fifth too high. The moduli are Voigt's averages, an upper bound. Neighbours are counted within 1.32 times the cation's usual distance to its three nearest anions, and their means are over the cations. The mean bond length averages each kind of bond's median. The formation energy is from the elements' crystals and molecules, whose runs had their own cutoff and k-meshes, with no correction. The electrons' responses are plain r²SCAN's. The spectrum is of independent electrons on a finer mesh, with the empty bands raised by HSE06's shift. Tauc's line is fitted where α is 30,000 to 200,000 per cm, and no gap is given where it ends well below the cells' lowest transitions. The index is at 633 nm, from ε∞ in a finite field, with that spectrum's dispersion.", "check_against_measurements": {"summary": "Against measurements on dense films and bulk glasses of oxides and oxynitrides, this method's mean error, and its root-mean-square error in a change, were: density 1% low and 5% (45 cases); Young's modulus 18% low and 21% (29 cases); index 1% high and 3% (34 cases); dielectric constant κ 3% low and 37% (76 cases); Tauc gap 13% low and 23% (31 cases, and 1 with no value). Over amorphous materials of all sorts, they were 1% high and 2% for 50 bond lengths, and 1% high and 13% for 53 coordination numbers. No formation energy or thermal conductivity was compared.", "properties": {"density": {"bar": "met", "least_change_taken_as_resolved": "12%"}, "Young's modulus": {"bar": "missed, with an error in a change of 21% (23% among films), against a bar of 11% and 64% for predicting no change", "least_change_taken_as_resolved": "26%"}, "refractive index": {"bar": "missed, with an error in a change of 4.1% among films, against a bar of 3.5% and 19% for predicting no change", "least_change_taken_as_resolved": "7%"}, "dielectric constant κ": {"bar": "missed, with an error in a change of 37% (45% among films), against a bar of 15% and 90% for predicting no change", "least_change_taken_as_resolved": "57%"}, "mean bond length": {"bar": "missed, with an error in a change of 2.7% among films, against a bar of 2% and 22% for predicting no change", "least_change_taken_as_resolved": "4%"}, "mean coordination number": {"bar": "missed, with an error in a change of 13% (15% among films), against a bar of 10% and 69% for predicting no change", "least_change_taken_as_resolved": "17%"}}}, "atoms_in_the_cell": {"Ga": 13, "In": 27, "O": 60}, "density_g_per_cm3": 6.212, "youngs_modulus_gpa": 98.572, "mean_coordination": 5.175, "mean_bond_length_angstrom": 2.076, "formation_energy_ev_per_atom": -1.827, "bulk_modulus_gpa": 86.779, "shear_modulus_gpa": 37.603, "failures": [], "structure_from_the_learned_potential": {"cubic_cell_side_angstrom": 11.008, "positions_angstrom": {"Ga": [[10.387, 5.24, 9.027], [4.818, 6.441, 0.885], [9.458, 1.982, 4.79], [9.761, 4.97, 3.428], [6.257, 3.86, 0.621], [7.7, 5.706, 7.328], [7.495, 7.158, 2.681], [10.335, 6.962, 0.759], [7.013, 4.404, 4.32], [8.136, 10.062, 2.709], [0.747, 2.248, 9.855], [8.319, 10.985, 7.23], [6.948, 2.706, 6.643]], "In": [[8.454, 9.857, 10.408], [3.472, 4.43, 9.979], [3.02, 2.209, 6.994], [2.269, 10.709, 9.012], [4.396, 3.229, 3.708], [1.547, 7.327, 9.028], [0.175, 8.869, 3.481], [2.653, 0.26, 3.515], [7.524, 1.902, 2.489], [6.331, 8.168, 6.483], [4.823, 8.967, 9.556], [1.19, 5.886, 5.808], [5.496, 1.789, 9.029], [2.469, 8.808, 1.159], [4.183, 6.445, 3.943], [0.691, 0.131, 6.508], [5.808, 0.399, 5.193], [3.673, 1.146, 0.576], [8.726, 2.364, 9.714], [10.679, 0.973, 1.675], [4.149, 5.347, 6.986], [3.024, 9.054, 6.104], [7.669, 6.858, 10.294], [1.561, 4.437, 1.584], [10.233, 8.121, 6.787], [5.111, 9.199, 2.879], [1.384, 3.192, 4.406]], "O": [[3.095, 6.892, 5.78], [1.241, 1.533, 8.177], [8.141, 5.849, 3.829], [8.542, 5.497, 8.969], [3.058, 1.937, 4.915], [10.409, 3.444, 9.039], [5.183, 4.832, 4.93], [2.846, 0.037, 7.033], [9.931, 10.176, 7.01], [4.873, 2.814, 10.847], [6.878, 8.649, 9.626], [2.376, 4.188, 6.306], [0.131, 6.285, 7.651], [5.954, 6.263, 7.494], [5.425, 1.545, 6.936], [10.897, 4.603, 4.819], [3.279, 5.473, 0.76], [3.411, 1.983, 2.4], [10.316, 1.441, 10.703], [1.773, 3.514, 10.7], [8.033, 0.38, 9.017], [1.462, 9.984, 4.894], [4.525, 8.144, 0.404], [9.217, 0.803, 3.363], [6.334, 2.457, 4.71], [8.442, 1.594, 6.303], [3.162, 6.073, 8.733], [1.003, 10.56, 2.355], [8.498, 6.531, 1.162], [3.287, 8.01, 2.934], [10.767, 5.455, 1.984], [4.156, 3.418, 8.27], [4.588, 8.818, 7.519], [6.925, 8.773, 1.948], [6.161, 3.61, 2.473], [0.587, 8.027, 1.583], [0.126, 7.486, 5.044], [3.743, 10.41, 1.761], [4.215, 10.238, 4.606], [2.732, 4.657, 3.433], [8.683, 10.906, 1.131], [0.156, 1.75, 5.345], [4.466, 0.124, 9.768], [9.547, 8.125, 10.31], [7.684, 4.329, 6.134], [5.791, 7.881, 4.514], [1.845, 0.804, 10.704], [6.585, 0.105, 3.186], [5.99, 5.465, 10.746], [8.706, 3.355, 3.713], [0.572, 2.725, 2.494], [7.114, 2.972, 8.534], [7.707, 2.736, 0.516], [5.738, 6.296, 2.433], [0.333, 6.134, 10.347], [2.462, 8.921, 10.045], [9.108, 8.716, 3.424], [7.056, 10.128, 6.262], [8.301, 7.394, 6.838], [1.252, 8.882, 7.578]]}}, "structure_relaxed_by_dft": {"cubic_cell_side_angstrom": 10.991, "positions_angstrom": {"Ga": [[10.383, 5.221, 9.009], [4.8, 6.447, 0.887], [9.444, 1.972, 4.788], [9.74, 4.945, 3.417], [6.255, 3.876, 0.625], [7.7, 5.687, 7.321], [7.491, 7.158, 2.679], [10.313, 6.947, 0.757], [6.994, 4.396, 4.305], [8.127, 10.051, 2.72], [0.752, 2.219, 9.835], [8.285, 10.967, 7.232], [6.932, 2.711, 6.633]], "In": [[8.426, 9.864, 10.393], [3.498, 4.417, 9.963], [3.046, 2.193, 6.986], [2.282, 10.663, 8.987], [4.382, 3.233, 3.697], [1.557, 7.306, 9.024], [0.177, 8.849, 3.485], [2.638, 0.273, 3.506], [7.525, 1.887, 2.458], [6.319, 8.151, 6.476], [4.813, 8.947, 9.544], [1.193, 5.871, 5.786], [5.535, 1.762, 9.035], [2.446, 8.834, 1.165], [4.173, 6.448, 3.937], [0.686, 0.127, 6.508], [5.779, 0.401, 5.189], [3.64, 1.168, 0.561], [8.715, 2.386, 9.691], [10.661, 0.968, 1.663], [4.148, 5.333, 6.974], [3.025, 9.044, 6.075], [7.648, 6.86, 10.27], [1.558, 4.423, 1.573], [10.222, 8.112, 6.808], [5.106, 9.202, 2.852], [1.382, 3.184, 4.403]], "O": [[3.089, 6.888, 5.775], [1.256, 1.523, 8.155], [8.131, 5.838, 3.823], [8.535, 5.481, 8.975], [3.069, 1.935, 4.903], [10.413, 3.42, 9.0], [5.167, 4.831, 4.933], [2.864, 0.031, 7.009], [9.909, 10.164, 7.052], [4.883, 2.801, 10.839], [6.871, 8.65, 9.575], [2.374, 4.174, 6.303], [0.147, 6.277, 7.64], [5.949, 6.247, 7.488], [5.418, 1.528, 6.945], [10.867, 4.583, 4.825], [3.261, 5.469, 0.757], [3.367, 2.019, 2.379], [10.281, 1.418, 10.672], [1.808, 3.468, 10.689], [7.95, 0.408, 9.017], [1.446, 9.979, 4.884], [4.541, 8.166, 0.432], [9.212, 0.756, 3.381], [6.31, 2.456, 4.712], [8.43, 1.594, 6.309], [3.173, 6.064, 8.723], [0.999, 10.532, 2.334], [8.474, 6.506, 1.148], [3.272, 8.016, 2.933], [10.745, 5.43, 1.971], [4.175, 3.411, 8.258], [4.573, 8.794, 7.508], [6.92, 8.768, 1.918], [6.148, 3.6, 2.473], [0.588, 8.002, 1.593], [0.135, 7.488, 5.057], [3.738, 10.427, 1.754], [4.199, 10.223, 4.585], [2.712, 4.669, 3.432], [8.63, 10.93, 1.132], [0.167, 1.74, 5.337], [4.456, 0.121, 9.759], [9.54, 8.14, 10.296], [7.696, 4.323, 6.111], [5.787, 7.876, 4.495], [1.816, 0.751, 10.688], [6.563, 0.11, 3.183], [5.961, 5.469, 10.71], [8.691, 3.324, 3.684], [0.557, 2.713, 2.485], [7.103, 3.008, 8.524], [7.719, 2.767, 0.511], [5.732, 6.275, 2.433], [0.345, 6.108, 10.341], [2.475, 8.884, 10.042], [9.089, 8.669, 3.404], [7.032, 10.108, 6.245], [8.296, 7.386, 6.834], [1.261, 8.894, 7.595]]}}, "run_times": ["melt and quench on the learned potential PET-MAD-S 1.6, 5 runs (100 atoms): 5,705 to 9,608 s each on 4 vCPUs (AMD EPYC, Intel Xeon).", "r²SCAN+rVV10 relaxation in VASP, 6 runs (100 atoms): 1,916 to 5,746 s each on 16 vCPUs (AMD EPYC, Intel Xeon).", "r²SCAN response to a field in VASP, 4 runs (100 atoms): 1,601 to 2,464 s each on 16 vCPUs (AMD EPYC, Intel Xeon).", "r²SCAN+rVV10 force constants in VASP, 4 runs (100 atoms): 1,294 to 2,213 s each on 16 vCPUs (AMD EPYC, Intel Xeon).", "r²SCAN+rVV10 elastic constants in VASP, 6 runs (100 atoms): 2,429 to 3,262 s each on 16 vCPUs (AMD EPYC, Intel Xeon).", "HSE06 levels in VASP, 4 runs (100 atoms): 260 to 384 s each on 16 vCPUs (AMD EPYC, Intel Xeon).", "r²SCAN optical spectrum in VASP, 4 runs (100 atoms): 1,521 to 3,348 s each on 16 vCPUs (AMD EPYC, Intel Xeon).", "melt and quench on the learned potential PET-MAD-S 1.6 (with VASP's single points, to correct its pressure) (100 atoms): 3,245 s on 16 vCPUs (AMD EPYC)."]}